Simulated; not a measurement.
{"formula": "Na2Sn2S3", "space_group": "Cm", "property": "band gap under pressure", "method": {"name": "r²SCAN+rVV10, from cells of slightly less and more volume with the shape and atoms relaxed, at 0 K", "program": "dft", "known_error": "In our tests of r²SCAN on nine mostly stiff crystals without moments, the gap's dE/d ln V was on average 1.0 eV from the measured one and its dE/dP 7 meV per GPa, though a soft crystal's error per GPa can be many times that."}, "notes": ["Its molecules, chains or layers are only weakly bound to one another, so the modulus, and any slope per GPa, is rough.", "The slopes leave out spin–orbit coupling, which can change them.", "The remaining notes are on the crystal's structure and ground state.", "The gap in r²SCAN+rVV10 is typically 20 to 30% too narrow, by our tests."], "caution": "The crystal's structure or ground state is in some doubt; see the notes after the results.", "structure": {"cell": {"a": 6.882, "b": 11.765, "c": 8.971, "beta": 102.83}, "sites": [["Na", "2a", 0, 0, 0], ["Na", "2a", 0.2448, 0, 0.6477], ["Na", "4b", 0.0277, 0.3385, 0.0011], ["Sn", "4b", 0.2326, 0.3365, 0.6263], ["Sn", "4b", 0.2948, 0.1605, 0.3462], ["S", "2a", 0.3732, 0, 0.1761], ["S", "2a", 0.642, 0, 0.7958], ["S", "4b", 0.1002, 0.1825, 0.7804], ["S", "4b", 0.4273, 0.3176, 0.2057]], "relaxed_in": "r²SCAN+rVV10", "starting_structure": "a guess, made by putting other elements into another crystal's structure, and relaxing or resizing it with learned potentials"}, "values": {"gap_slope_with_pressure_meV_per_GPa": -143, "gap_slope_with_log_volume_eV": 3.56, "least_direct_gap_slope_with_log_volume_eV": 3.52, "hydrostatic_bulk_modulus_GPa": 24.8}, "ground_state": {"method": "r²SCAN+rVV10", "program": "dft", "energy_above_hull_meV_per_atom": 10, "band_gap_eV": 1.59, "band_gap_with_spin_orbit_eV": 1.58, "magnetic_order": "none"}, "notes_on_the_results": {"notes": ["With 2% less and more volume (steps of 0.02 in ln V), and the shape and atoms relaxed, the pressure changes by +0.52 and −0.47 GPa, which is a bulk modulus of 24.8 GPa. Each 1% of volume changes a by 0.24%, b by 0.28% and c by 0.43%, and the angles too.", "The r²SCAN+rVV10 gap changes by −71 meV when squeezed and by +72 meV when stretched, so dE/d ln V is 3.56 eV and dE/dP is −143.5 meV per GPa.", "The least direct gap changes by −70 meV when squeezed and by +71 meV when stretched, so its dE/d ln V is 3.52 eV and its dE/dP is −141.8 meV per GPa.", "The remaining notes are on the crystal's structure and ground state.", "The crystal's relaxation began in space group P1 with 14 atoms in the primitive cell, and ended within 0.03 Å of the higher symmetry of space group Cm.", "Learned potentials relaxed some other structures of this formula and put them higher, and DFT didn't calculate them, so one may still be lower."]}, "run_times": {"this_property": ["r²SCAN+rVV10 relaxation in a fixed cell, 9 runs (14 atoms, 144 k-points): from 28 s (1 step) to 1.8 min (5 steps) on 16 vCPUs, summing to 10 min.", "r²SCAN+rVV10 single point with band energies, 3 runs (14 atoms, 48 k-points, bands at 97 k-points): 20 to 25 s each on 16 vCPUs (Intel Xeon), summing to 68 s.", "Together these used 3.0 vCPU-hours."]}}